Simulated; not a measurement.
{"formula": "Mg2TeSe", "space_group": "P3m1", "property": "effective masses", "method": {"name": "r²SCAN+rVV10 without spin–orbit coupling or phonons, as the bare bands' conductivity masses, averaged over each edge's carriers at 300 K", "program": "The DFT code and BoltzTraP2 26.3.1", "known_error": "In our tests against HSE06 with spin–orbit coupling, r²SCAN's mean masses were 8% off for the electrons of 12 semiconductors and 13% off for the holes of nine, which were mostly too light."}, "notes": ["A carrier's mass is the harmonic mean over directions.", "The distance to the next band is the least at one k-point, among the states within 0.1 eV of the edge.", "Spin–orbit coupling on its heavy atoms can change the masses markedly.", "Spin–orbit coupling splits a degenerate valence top, and can make the holes' density-of-states mass lighter.", "The remaining notes are on the crystal's structure and ground state.", "The gap in r²SCAN+rVV10 is typically 20 to 30% too narrow, by our tests.", "With spin–orbit coupling a gap in r²SCAN+rVV10 is usually too narrow, so it needn't be nearer the real one than the gap without."], "caution": "The crystal's structure or ground state is in some doubt; see the notes after the results.", "values": {"electron_mass_mₑ": 0.23, "electron_masses_by_direction_mₑ": {"in the ab plane": 0.24, "along c": 0.22}, "electron_density_of_states_mass_mₑ": 0.23, "effective_density_of_conduction_states_at_300_K_per_cm3": 2.7e+18, "conduction_bottom_at": "Γ", "distance_to_the_next_conduction_band_eV": 1.67, "hole_mass_mₑ": 1.2, "hole_masses_by_direction_mₑ": {"in the ab plane": 0.81, "along c": 10}, "hole_density_of_states_mass_mₑ": 2.7, "effective_density_of_valence_states_at_300_K_per_cm3": 1.1e+20, "valence_top_at": "Γ", "distance_to_the_next_valence_band_eV": 0.0}, "structure": {"cell": {"a": 4.38, "c": 7.116}, "sites": [["Mg", "1a", 0, 0, 0], ["Mg", "1b", "1/3", "2/3", 0.4598], ["Te", "1a", 0, 0, 0.6073], ["Se", "1b", "1/3", "2/3", 0.0989]], "relaxed_in": "r²SCAN+rVV10", "starting_structure": "a calculated one from the Alexandria database"}, "ground_state": {"method": "r²SCAN+rVV10", "program": "dft", "energy_above_hull_meV_per_atom": 35, "magnetic_order": "none"}, "notes_on_the_results": {"notes": ["Two bands meet at the valence top.", "The remaining notes are on the crystal's structure and ground state.", "Another structure of this formula, one from Alexandria in space group I-42d, lies 12 meV per atom below the crystal."]}, "run_times": {"this_property": ["r²SCAN+rVV10 single point with band energies, 6 runs (4 atoms, 108 k-points): from 9 s (bands at 54 k-points) to 18 s (bands at 320 k-points) on 4 vCPUs (AMD EPYC), summing to 91 s.", "BoltzTraP2, band interpolation and Boltzmann transport (4 atoms, 4 bands, 642 irreducible k-points): 25 s on 4 vCPUs (Intel Xeon).", "Together these used 7.7 vCPU-minutes."]}}